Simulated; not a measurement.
{"formula": "Rb2EuMgBi2", "space_group": "P-4m2", "property": "orbital make-up of the electronic states", "method": {"name": "r²SCAN+rVV10, with Löwdin's projections of the states", "program": "our DFT code", "known_error": "In our tests on 61 crystals, our DFT code and VASP agreed within 0.05 eV on a centre and 1 point on a share nine times in ten, but another choice of orbitals often changes a share by 10 to 60% of itself, and typically moves a centre by 0.1 eV, or by 0.3 for an early metal's d and 0.7 for a metal's p."}, "notes": ["Our DFT code projects the states on free atoms' orbitals, made orthogonal by Löwdin's method, and our own script averages over energy, so counts and shares are approximate.", "A shell's centre is the mean energy of the middle 80% of its filled states, over all its element's atoms, and its marks are the means around their 10% and 90% points. Its count includes its share of the bonds, so a formally empty shell has one too.", "Energies are from the valence-band top, and states are counted down to −12 eV, or −17 for Rb 4p, Eu 5d, Bi 6s and Bi 6p. A shell may have gaps between its marks, so its centre is a mean and needn't be a level. Weight in a distant band can pull a mark far out, and the centre too.", "The shares of the highest filled and the lowest empty state are means over any states that are degenerate with them. Those within 0.3 eV can differ, since a flatter band nearby can outweigh that state.", "The d shell of Eu is wide enough to take in part of the neighbours' states, so its weight in the filled states can be too high.", "These states are calculated without spin–orbit coupling, which would split Bi 6p, Eu 4f and Rb 4p, and could mix or swap the make-up of the band edges.", "The remaining notes are on the crystal's structure and ground state.", "r²SCAN can make the volume of a compound of divalent Eu 5% too small.", "r²SCAN puts europium's filled 4f states too high, so the real gap may be much wider than r²SCAN's.", "With spin–orbit coupling a gap in r²SCAN+rVV10 is usually too narrow, so it needn't be nearer the real one than the gap without.", "r²SCAN+rVV10 can choose the wrong magnetic order, or give one to a crystal that really has none."], "caution": "Some of these results are doubtful; see the notes after them.", "structure": {"cell": {"a": 5.234, "c": 8.719}, "sites": [["Rb", "2g", 0, 0.5, 0.3576], ["Eu", "1a", 0, 0, 0], ["Mg", "1b", 0.5, 0.5, 0], ["Bi", "2g", 0, 0.5, 0.7936]], "relaxed_in": "r²SCAN+rVV10", "starting_structure": "a calculated one from the Open Quantum Materials Database"}, "values": {"filled_shells": {"Rb 4p": {"electrons_per_atom": 6.0, "centre_eV": -12.85, "lower_mark_eV": -12.9, "upper_mark_eV": -12.8}, "Eu 5d": {"electrons_per_atom": 1.7, "centre_eV": null, "lower_mark_eV": null, "upper_mark_eV": -1.3}, "Eu 4f": {"electrons_per_atom": 6.9, "centre_eV": -0.04, "lower_mark_eV": -0.1, "upper_mark_eV": 0.0}, "Bi 6s": {"electrons_per_atom": 1.7, "centre_eV": -10.5, "lower_mark_eV": -10.7, "upper_mark_eV": -10.1}, "Bi 6p": {"electrons_per_atom": 4.3, "centre_eV": -1.88, "lower_mark_eV": -3.2, "upper_mark_eV": -1.3}}, "shares_within_0.3_eV_of_the_valence_band_top_percent": {"Eu 4f": 97, "Bi 6p": 1, "Eu 5d": 1, "the rest": 1}, "shares_within_0.3_eV_of_the_conduction_band_bottom_percent": {"Eu 4f": 34, "Bi 6s": 12, "Bi 6p": 10, "Eu 5d": 3, "the rest": 41}, "shares_of_the_highest_filled_state_percent": {"Eu 4f": 98, "Bi 6p": 1, "Eu 5d": 1}, "shares_of_the_lowest_empty_state_percent": {"Eu 4f": 70, "Bi 6s": 7, "Bi 6p": 2, "the rest": 21}}, "ground_state": {"method": "r²SCAN+rVV10", "program": "our DFT code", "energy_above_hull_meV_per_atom": 6, "magnetic_order": "antiferromagnetic"}, "notes_on_the_results": {"notes": ["Part of Eu 5d lies far down, among the s bands, which pull its lower mark down to −9.9 eV, and can pull its centre too, which comes out at −2.80 eV, so neither is given as a value.", "The highest energy at which Rb 4p holds most of the states is −12.72 eV, and the next band begins 1.80 eV above that.", "The rest of the states lies in shells that aren't named, such as most elements' outer s, or in no orbital, as between the atoms. At the conduction-band bottom it is so large that the named shells are a poor description. Most metals' empty p shells aren't projected on, so their neighbours' counts and shares take in part of that weight."]}, "run_times": {"this_property": ["Our DFT code, r²SCAN+rVV10 single point with density of states (12 atoms, 5×5×5 k-mesh, 8×8×8 k-mesh for the density of states, spin-polarised): 2.1 min on 16 vCPUs (Intel Xeon)."]}}